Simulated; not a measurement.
{"formula": "TiTa14Nb", "space_group": "Cmmm", "property": "plasma frequency and Fermi velocity", "method": {"name": "r²SCAN", "program": "The DFT code and BoltzTraP2 26.3.1", "known_error": "In our tests on 28 metals, its plasma frequencies missed the measured ones by 13% in the median and were mostly too high, most of all in the magnets Fe and FeSn, at 1.7 and 2.6 times the measured."}, "notes": ["BoltzTraP2 interpolated the bands from 13520 irreducible k-points. The sums over the Fermi surface are at 300 K, without spin–orbit coupling. The plasma frequency is Drude's, unscreened. All electrons are taken to have one mean free path λ, which isn't calculated. Correlations that make electrons heavier are left out."], "values": {"plasma_frequency_eV": 6.33, "rms_fermi_velocity_1e5_m_per_s": 4.73, "resistivity_times_mean_free_path_1e-16_ohm_m2": 6.26, "lowest_plasma_frequency_eV": 5.77, "highest_plasma_frequency_eV": 7.22, "resistivity_times_mean_free_path_along_best_axis_1e-16_ohm_m2": 4.79, "resistivity_times_mean_free_path_along_worst_axis_1e-16_ohm_m2": 7.58}, "structure": {"cell": {"a": 6.609, "b": 9.333, "c": 9.328}, "sites": [["Ti", "2a", 0, 0, 0], ["Ta", "2c", 0.5, 0, 0.5], ["Ta", "2d", 0, 0, 0.5], ["Ta", "4e", 0.25, 0.25, 0], ["Ta", "4f", 0.25, 0.25, 0.5], ["Ta", "8n", 0, 0.2458, 0.2496], ["Ta", "8o", 0.2534, 0, 0.249], ["Nb", "2b", 0.5, 0, 0]], "relaxed_in": "r²SCAN", "starting_structure": "a calculated one from the Alexandria database"}, "ground_state": {"method": "r²SCAN", "program": "dft", "energy_above_hull_meV_per_atom": 21, "magnetic_order": "none"}, "notes_on_the_results": {"notes": ["The plasma frequency is 7.22 eV along a, 5.89 along c and 5.77 along b, with a root mean square of 6.33. On their own k-mesh, these sums have 1.23 states per eV and atom at the Fermi level.", "The resistivity times λ is 4.79 × 10⁻¹⁶ Ω m² along a, 7.23 along c and 7.58 along b, with a harmonic mean of 6.26."]}, "run_times": {"this_property": ["r²SCAN single point with band energies, 36 runs (16 atoms, 144 k-points): from 15 s (bands at 55 k-points) to 72 s (bands at 901 k-points) on 16 vCPUs (AMD EPYC), summing to 31 min.", "BoltzTraP2, band interpolation and Boltzmann transport, 5 runs (16 atoms, 17 bands): from 5 s (55 irreducible k-points) to 39 s (2,316 irreducible k-points) on 4 vCPUs (AMD EPYC), summing to 69 s.", "BoltzTraP2, band interpolation and Boltzmann transport, 2 runs (16 atoms, 17 bands): 3.0 min (6,636 irreducible k-points) and 13 min (13,520 irreducible k-points) on 32 vCPUs.", "Together these used 17 vCPU-hours."]}}